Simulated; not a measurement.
{"formula": "Fe2Pt8Ag", "space_group": "C2/m", "property": "orbital make-up of the electronic states", "method": {"name": "r²SCAN, with Löwdin's projections of the states", "program": "our DFT code", "known_error": "In our tests on 61 crystals, our DFT code and VASP agreed within 0.05 eV on a centre and 1 point on a share nine times in ten, but another choice of orbitals often changes a share by 10 to 60% of itself, and typically moves a centre by 0.1 eV, or by 0.3 for an early metal's d and 0.7 for a metal's p."}, "notes": ["Our DFT code projects the states on free atoms' orbitals, made orthogonal by Löwdin's method, and our own script averages over energy, so counts and shares are approximate.", "A shell's centre is the mean energy of the middle 80% of its filled states, over all its element's atoms, and its marks are the means around their 10% and 90% points. Its count includes its share of the bonds, so a formally empty shell has one too.", "Energies are from the Fermi level, and states are counted down to −12 eV. A shell may have gaps between its marks, so its centre is a mean and needn't be a level. Weight in a distant band can pull a mark far out, and the centre too.", "Densities of states are of both spins, and are converged to about 5%, except beside narrow peaks and in dips. Those at the Fermi level are averaged over about 0.1 eV, so beside a steep edge they take in its tail.", "The rest of the states lies in shells that aren't named, such as most elements' outer s, or in no orbital, as between the atoms. Most metals' empty p shells aren't projected on, so their neighbours' counts and shares take in part of that weight.", "These states are calculated without spin–orbit coupling, which would split Pt 5d.", "The remaining notes are on the crystal's structure and ground state.", "r²SCAN puts the magnetic metals Cr, Fe and Co too low in energy beside many of their compounds, so one that has been made can seem unstable, most of all where that element is among its competing phases.", "r²SCAN can give a metal moments that are too large, or that the real one lacks, and can choose the wrong order."], "values": {"filled_shells": {"Fe 3d": {"electrons_per_atom": 6.4, "centre_eV": -3.97, "lower_mark_eV": -6.0, "upper_mark_eV": -1.2}, "Pt 5d": {"electrons_per_atom": 9.0, "centre_eV": -3.36, "lower_mark_eV": -6.0, "upper_mark_eV": -0.9}, "Ag 4d": {"electrons_per_atom": 9.8, "centre_eV": -4.54, "lower_mark_eV": -6.2, "upper_mark_eV": -2.2}}, "states_at_the_fermi_level_per_eV_per_atom": 0.65, "mean_states_per_eV_per_atom_in_ranges_from_the_fermi_level": {"−1.5 to 0 eV": 1.06, "−0.3 to 0 eV": 0.76, "0 to 0.3 eV": 0.64, "0 to 1.5 eV": 0.74}, "shares_at_the_fermi_level_percent": {"Pt 5d": 67, "Fe 3d": 18, "Ag 4d": 2, "the rest": 13}, "states_at_the_fermi_level_per_eV_per_atom_of_its_element": {"Fe 3d": 0.63, "Pt 5d": 0.6, "Ag 4d": 0.13}}, "structure": {"cell": {"a": 14.059, "b": 3.91, "c": 6.27, "beta": 106.35}, "sites": [["Fe", "4i", 0.2731, 0, 0.349], ["Pt", "4i", 0.1006, 0, 0.465], ["Pt", "4i", 0.1829, 0, 0.916], ["Pt", "4i", 0.3544, 0, 0.7932], ["Pt", "4i", 0.4516, 0, 0.2785], ["Ag", "2a", 0, 0, 0]], "relaxed_in": "r²SCAN", "starting_structure": "a calculated one from the Alexandria database"}, "ground_state": {"method": "r²SCAN", "program": "our DFT code", "energy_above_hull_meV_per_atom": 60, "magnetic_order": "ferromagnetic"}, "notes_on_the_results": {"notes": ["Within 1.5 eV of the Fermi level the density of states, per eV and atom and averaged over about 0.1 eV, is highest (1.46) at the lower end of that range. Within 1.5 eV of the Fermi level it is lowest (0.55) at the upper end of that range."]}, "run_times": {"this_property": ["Our DFT code, r²SCAN single point with density of states (11 atoms, 600 k-points, 3,564-point k-mesh for the density of states, spin-polarised): 3.7 min on 16 vCPUs (AMD EPYC)."]}}